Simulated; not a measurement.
{"title": "I• taking H from (*Si)₃CH, on 4H-SiC(000-1), with one H on each top C atom", "sort": "abstraction by a radical", "process": "chemical etching, by neutral molecules or atoms in a vacuum, with no ions, light or solvent", "equation": "(*Si)₃CH + I(g) → (*Si)₃C• + HI(g)", "notation": "A star marks an atom that is bound to the rest of the solid, a dot a dangling bond, and (g) one molecule or atom in the gas.", "surface": "4H-SiC(000-1), with one H on each top C atom.", "molecules": ["I, iodine atom"], "series": [{"series": "A radical takes an atom from the surface (the surface: 4H-SiC(000-1), with one H on each top C atom; the site: 1; the bond: to H; the atom's end groups: H; the atom's bonds to the solid: 3)", "what_changes": "the etchant", "here": "I"}, {"series": "A radical takes an atom from the surface (the etchant: I; the atom's end groups: H; the atom's bonds to the solid: 3; the kind of bond: an end group's)", "what_changes": "the surface and its site", "here": "4H-SiC(000-1), with one H on each top C atom; site 1; (*Si)₃CH; bond to H"}], "method": {"slab": "The slab was cut from the bulk crystal, with 4 bilayers and an H-capped back. The lowest bilayer and its H are held. For this record DFT relaxed all but the 36 held atoms of the slab's 120 (Si₄₈C₄₈H₂₄), in a periodic cell of 10.65 by 10.65 Å at 120° (0.98 nm²) that is 27.5 Å high.", "dft": "Plane-wave PAW DFT, with a cutoff of 510 eV (around which the plane waves fade out), the Γ point alone, Gaussian smearing of 0.01 eV and a dipole correction. Each gas is one molecule in a box, at the same cutoff. Structures were converged on r²SCAN+rVV10's own forces, to 0.03 eV/Å unless a doubt says otherwise, by our optimiser, in which a learned potential only chooses the next point. Each energy is then a single point with a search for lower electronic states, magnetic ones included. The values in HSE06-D3(BJ), rev-vdW-DF2 and RPBE are such single points on r²SCAN+rVV10's structures, and not those methods' own minima or saddles. RPBE has no dispersion term, so can put a state that dispersion binds, as it does a large adsorbed molecule, far too high.", "search": "Paths were searched with the potential PET-MAD (PET-MAD-S 1.6, learned from r²SCAN without spin), with D3(BJ) added. From 1 choice of reacting atoms it relaxed 80 poses with the bonds half made, tried to climb from 1 of them to saddles, and drove the bonds from 10 other starts, and found 10 paths, repeats included. One of the lowest paths was then tried in DFT. A lower path, or another reaction altogether, may exist. Any barrier between the gas and the path's start wasn't searched for in DFT. Beside those counts, a second search from 21 new starts, with another learned potential, offered DFT no further path. The lowest product was also sought by a second search, from new starts.", "clusters": "A value “on a cluster” is the slab's in HSE06-D3(BJ), plus the named method's less HSE06-D3(BJ)'s on CH10ISi3, which is cut from each structure around the reacting atoms, with H on its 9 cut bonds. A gas is its own cluster. Those runs are the DFT code's, all-electron and scalar-relativistic, with the functionals in x2c-TZVPPall with added diffuse functions, and with no counterpoise correction. CCSD(T) is on restricted Hartree–Fock orbitals, with a frozen core and frozen natural orbitals, in x2c-TZVPPall, and MP2 adds the step to x2c-QZVPPall with diffuse functions, without extrapolating. Whatever the cluster leaves out, such as most of a molecule's binding by dispersion, stays the hybrid's. As a test of the cut, the change from r²SCAN+rVV10 to HSE06-D3(BJ) in the reaction energy differs by 0.02 eV between cluster and slab, or 2% of that value.", "zero_point_terms": "They are harmonic, from the vibrations of 6 atoms at and around the reacting bonds, with all the others held.", "warnings": "The optimiser's points go through the program's interface for dynamics, which can warn of a trajectory's energy whenever the search jumps to an unrelated structure. A real change of electronic state at a given structure shows against its single point, and is then listed as a doubt."}, "known_errors": ["For five abstractions of H from silanes and germane by H or Br atoms in the gas, whose measured activation energies are 0.03 to 0.22 eV, r²SCAN+rVV10 and HSE06-D3(BJ) gave no barrier, and CCSD(T) on r²SCAN+rVV10's paths was 67% too low, so all missed our mark.", "In a random 44 steps with a whole barrier, a harder search from another seed moved that by a mean 0.04 eV (3%), and lowered no highest saddle by over 0.05 eV, but in two it found only a barrier 0.3 or 0.5 eV (5 or 48%) higher. Of eight with a partial or stray path, it lowered one by 1.05 eV (75% of those barriers' mean). Of 11 with no barrier, it gave a saddle in one. ", "Energies are electronic ones, extrapolated to no smearing, with no zero-point, thermal or entropy terms and no spin–orbit coupling. They hold for this slab and coverage, and the slab's size wasn't varied for this case."], "doubts": ["Semilocal DFT spreads an unpaired electron too widely, which usually lowers a radical's barriers, and can remove them.", "Spin–orbit coupling is left out. It lowers a free halogen atom more than a bound one, so energies from the gas are too low, slightly for Cl and most for I.", "Some of these results are doubtful; see the notes after them."], "reacting_bonds": {"mechanism_searched": "The radical takes H from C, and leaves with it.", "site_and_mechanism": "directly", "bonds_to_form": ["I121–H109"], "bonds_to_break": ["C85–H109"]}, "outcome": "No saddle was found. The atoms were dragged into the product's bonding, and fell out of it when they were let go. So as far as it was followed, the step needs only the rise to the products apart. The rest of the way to the gas wasn't calculated.", "values": [{"quantity": "rise with no saddle", "definition": "The energy of the products apart less that of the path's start. r²SCAN+rVV10 found no saddle on the way. The other methods didn't test for one.", "eV": {"r²SCAN+rVV10": 1.66, "CCSD(T) on a cluster": null, "HSE06-D3(BJ)": 1.61, "rev-vdW-DF2": 1.77, "RPBE": 1.43, "ωB97M-V on a cluster": null}, "agreement": "The slab's 3 methods with dispersion span 0.16 eV, or 10% of r²SCAN+rVV10's value.", "zero_point_term_to_add_eV": {"r²SCAN+rVV10": -0.14}}, {"quantity": "adsorption energy", "definition": "The energy of the path's start less that of the reactants apart. It's negative where the gas binds, before it reacts. Only places near the reacting sites were searched.", "eV": {"r²SCAN+rVV10": -0.69, "CCSD(T) on a cluster": null, "HSE06-D3(BJ)": -0.54, "rev-vdW-DF2": -0.82, "RPBE": -0.5, "ωB97M-V on a cluster": null}, "agreement": "The slab's 3 methods with dispersion agree on the sign, and span 0.28 eV, or 41% of r²SCAN+rVV10's value. RPBE, without dispersion, has the same sign as r²SCAN+rVV10.", "zero_point_term_to_add_eV": {"r²SCAN+rVV10": -0.01}}, {"quantity": "reaction energy", "definition": "The energy of the products apart less that of the reactants apart. It's negative where the step releases energy. The surface after was relaxed from this path's end, and may not be in its lowest form.", "eV": {"r²SCAN+rVV10": 0.97, "CCSD(T) on a cluster": 1.16, "HSE06-D3(BJ)": 1.07, "rev-vdW-DF2": 0.96, "RPBE": 0.93, "ωB97M-V on a cluster": 1.24}, "agreement": "The slab's 3 methods with dispersion agree on the sign, and span 0.11 eV, or 11% of r²SCAN+rVV10's value. RPBE, without dispersion, has the same sign as r²SCAN+rVV10.", "zero_point_term_to_add_eV": {"r²SCAN+rVV10": -0.15}}], "notes": ["A separate search over sites and conformers found no product of this equation alone that lies more than 0.05 eV below this path's.", "CCSD(T) on a cluster gave no energy for the path's start. A closed shell or a doublet on the cluster can't stand for the slab's spin.", "HSE06-D3(BJ)'s values, and those on a cluster that build on them, are less sure, since the program warned of the path's start (gap may close).", "ωB97M-V on a cluster gave no energy for the path's start. A closed shell or a doublet on the cluster can't stand for the slab's spin."], "states": {"about": "All of these are r²SCAN+rVV10's, unless a key names another method. An atom's number is its place in the cell, and a bonded neighbour is any atom within about 1.3 times the sum of the covalent radii, which at a saddle can be a mere contact. Energies count from the surface before the step, with any arriving gas far away. Stiff vibrations are the harmonic ones above 1300 cm⁻¹, of the atoms around the reacting bonds alone. Atoms' moments are Hirshfeld's. A slab's gap and edges are those of the whole thin slab at its k-points, surface states and underside included, so they aren't the material's own. Where a molecule has no bound empty level, its LUMO is a state of its box. The dipole is the whole cell's, and is positive where its positive end is on top.", "in_order": [{"state": "the surface before the step", "is": "a minimum", "lengths_Å": {"C85–H109": 1.1}, "stiff_vibrations_per_cm": [2985], "bonded_neighbours_Å": {"C85": "H109 1.10, Si82 1.87, Si73 1.87, Si83 1.87", "H109": "C85 1.10"}, "bader_charges_e": {"C85": -2.19, "H109": 0.0}, "gap_eV": {"r²SCAN+rVV10": 2.93, "HSE06-D3(BJ)": 3.51}, "band_edges_from_the_vacuum_eV": {"r²SCAN+rVV10": {"highest_filled": -4.08, "lowest_empty": -1.15}, "HSE06-D3(BJ)": {"highest_filled": -4.45, "lowest_empty": -0.94}}, "dipole_e_Å": 1.14}, {"state": "the arriving gas", "is": "an atom of I", "bonded_neighbours_Å": {"I121": "none"}, "bader_charges_e": {"I121": 0.0}, "moments_muB": {"molecule": 1.0, "I121": 1.0}}, {"state": "the path's start", "is": "a minimum", "energy_eV": -0.69, "lengths_Å": {"I121–H109": 2.71, "C85–H109": 1.11}, "stiff_vibrations_per_cm": [2903], "bonded_neighbours_Å": {"C85": "H109 1.11, Si82 1.86, Si73 1.87, Si83 1.87", "H109": "C85 1.11", "I121": "none"}, "bader_charges_e": {"C85": -2.23, "H109": 0.06, "I121": -0.42}, "moments_muB": {"cell": 1.0, "I121": 0.47}, "gap_eV": {"r²SCAN+rVV10": 0.02, "HSE06-D3(BJ)": 0.09}, "dipole_e_Å": 0.09}, {"state": "the path's end", "is": "no minimum, but the point to which the atoms were dragged", "energy_eV": 0.76, "lengths_Å": {"I121–H109": 1.62, "C85–H109": 2.98}}, {"state": "the surface after the step", "is": "a minimum", "bonded_neighbours_Å": {"C85": "Si82 1.84, Si83 1.84, Si73 1.84"}, "bader_charges_e": {"C85": -2.32}, "moments_muB": {"cell": 1.0, "C85": 0.59}, "gap_eV": {"r²SCAN+rVV10": 1.19, "HSE06-D3(BJ)": 1.83}, "band_edges_from_the_vacuum_eV": {"r²SCAN+rVV10": {"highest_filled": -4.18, "lowest_empty": -2.99}, "HSE06-D3(BJ)": {"highest_filled": -4.54, "lowest_empty": -2.71}}, "dipole_e_Å": 1.09}, {"state": "the leaving gas", "is": "a molecule of HI", "lengths_Å": {"I121–H109": 1.61}, "stiff_vibrations_per_cm": [2321], "bonded_neighbours_Å": {"H109": "I121 1.61", "I121": "H109 1.61"}, "bader_charges_e": {"H109": -0.06, "I121": 0.06}, "homo_lumo_gap_eV": {"r²SCAN+rVV10": 5.61, "HSE06-D3(BJ)": 6.19}}]}, "structures": {"about": "Positions in Å of the reacting groups and the atoms that hold them, with the vacuum along +z. The minima and saddles are r²SCAN+rVV10's. The slab is periodic in its plane, so two bonded atoms may be printed a cell apart.", "the path's start": "Si73 -0.88 4.61 15.05; Si82 -3.55 3.08 15.05; Si83 -3.55 6.15 15.05; C85 -2.66 4.61 15.63; H109 -2.64 4.60 16.74; I121 -3.52 5.55 19.11", "the surface after the step": "Si73 -0.87 4.61 15.05; Si82 -3.56 3.06 15.05; Si83 -3.56 6.16 15.05; C85 -2.66 4.61 15.49"}, "notes_on_the_results": {"doubts": ["It ends on a hexagonally stacked bilayer, which is one of this polytype's two sorts of terrace.", "In the path's start the gas has no covalent bond to the surface, but has taken 0.4 of an electron from it by Bader's charges, and the gap is only 0.02 eV. Semilocal DFT favours such a transfer, so that state is probably too low."]}, "run_times": ["search for the step's paths with the learned potential PET-MAD and D3(BJ) (121 atoms): 292 s on 16 vCPUs (Intel Xeon).", "starts for a second search with the learned potential PET-MAD and D3(BJ) (121 atoms): 105 s on 8 vCPUs (Intel Xeon).", "searches for saddles and their ends with a learned potential, and not DFT (121 atoms): 14 s on one shared H100.", "r²SCAN+rVV10 relaxation, with the learned potential PET-MAD choosing the steps, 6 runs (119 to 121 atoms): 36 to 2,546 s each on 16 vCPUs (AMD EPYC, Intel Xeon).", "r²SCAN+rVV10 single point, with a search for lower electronic states, 8 runs (119 to 121 atoms): 72 to 226 s each on 16 vCPUs (AMD EPYC, AMD EPYC 9755, Intel Xeon).", "r²SCAN+rVV10 relaxation of a molecule in the DFT code, with the learned potential PET-MAD choosing the steps, 2 runs (1 to 2 atoms): 42 to 49 s each on 8 vCPUs (AMD EPYC, Intel Xeon).", "r²SCAN+rVV10 single point of a molecule in the DFT code, with a search for lower electronic states, 2 runs (1 to 2 atoms): 25 to 74 s each on 8 vCPUs (AMD EPYC, AMD EPYC 9755).", "r²SCAN+rVV10 search for saddles and their ends in the DFT code, with the learned potential PET-MAD choosing the steps (121 atoms): 1,839 s on 16 vCPUs (Intel Xeon).", "search for the lowest product with the learned potential PET-MAD and D3(BJ) (121 atoms): 122 s on 16 vCPUs (AMD EPYC).", "first guesses at the step's saddles with the learned potential PET-MAD and D3(BJ) (121 atoms): 103 s on 16 vCPUs (Intel Xeon).", "relaxations with a learned potential, and not DFT (119 atoms): 7 s on one shared H100.", "checks of the proposed structures with the learned potential PET-MAD and D3(BJ) (121 atoms): 34 s on 8 vCPUs (AMD EPYC).", "rev-vdW-DF2 single point of a molecule in the DFT code, with a search for lower electronic states, 2 runs (1 to 2 atoms): 22 to 57 s each on 8 vCPUs (AMD EPYC, Intel Xeon).", "RPBE single point of a molecule in the DFT code, with a search for lower electronic states, 2 runs (1 to 2 atoms): 13 to 26 s each on 8 vCPUs (AMD EPYC, Intel Xeon).", "HSE06-D3(BJ) single point of a molecule in the DFT code, with a search for lower electronic states, 2 runs (1 to 2 atoms): 25 to 38 s each on 8 vCPUs (AMD EPYC, Intel Xeon).", "rev-vdW-DF2 single point, with a search for lower electronic states (120 atoms): 45 s on 16 vCPUs (Intel Xeon).", "RPBE single point, with a search for lower electronic states (120 atoms): 19 s on 16 vCPUs (AMD EPYC).", "HSE06-D3(BJ) single point, with a search for lower electronic states (120 atoms): 12 s on one H100.", "rev-vdW-DF2 single points on 2 structures in the DFT code, with a search for lower electronic states (121 atoms): 105 s on 16 vCPUs (AMD EPYC).", "RPBE single points on 2 structures in the DFT code, with a search for lower electronic states (121 atoms): 112 s on 16 vCPUs (AMD EPYC).", "HSE06-D3(BJ) single points on 2 structures in the DFT code, with a search for lower electronic states (121 atoms): 31 s on one H100.", "r²SCAN+rVV10 force constants by finite differences in the DFT code, 3 runs (119 to 121 atoms): 125 to 984 s each on 16 vCPUs (AMD EPYC, Intel Xeon).", "r²SCAN+rVV10 force constants by finite differences in the DFT code, 2 runs (1 to 2 atoms): 28 to 93 s each on 8 vCPUs (AMD EPYC, AMD EPYC 9755).", "single points of a molecule or a capped cluster in HSE06-D3(BJ), ωB97M-V, r²SCAN+rVV10, in a triple-zeta basis, in the DFT code, 4 runs (1 to 14 atoms): 7 to 28 s each on 8 vCPUs (AMD EPYC, Intel Xeon).", "CCSD(T) of a molecule or a capped cluster in a triple-zeta basis, with MP2 in a quadruple-zeta one, in the DFT code, 4 runs (1 to 14 atoms): 14 to 358 s each on 8 vCPUs (Intel Xeon)."]}